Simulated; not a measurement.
{"series": "CHCCHCO* → CCCHCO* + H*, on the clean faces of conductors", "what_changes": "the face", "about": "These values are gathered from the members' own records, and the series may have further members that aren't given here. A pair of members is compared in the methods that have both. The methods disagree on it if two put it in opposite orders, each by more than any stated margin, and it's otherwise too close to tell if one is within that margin. Signs are counted likewise. A percentage is null where the mean size is within the margin. Agreement between methods doesn't show that they're right.", "quantities": [{"quantity": "the reaction's energy, in eV", "methods_and_checks": ["Plane-wave PAW DFT. rev-vdW-DF2 made the structures and vibrations, from starts that learned potentials proposed, and r²SCAN+rVV10, optB88-vdW and RPBE are single points on those structures. optB88-vdW is close kin to rev-vdW-DF2, so their agreement shows little, and RPBE has no dispersion, so it binds large fragments too weakly. A star marks what is adsorbed. Each fragment is alone in its cell on a clean face, where a film that grows is crowded and rough. Energies are electronic, with no zero-point energy unless they say so. Against 9 binding energies of H, O and small molecules on Ru, Rh and Ir, derived from measurements, the mean absolute error was 0.33 eV (29% of the mean size) in rev-vdW-DF2, 0.49 (43%) in r²SCAN+rVV10, 0.33 (29%) in optB88-vdW and 0.29 (25%) in RPBE. In rev-vdW-DF2, all of them were too strong. RPBE's error is mostly that of NH₃ and two alkanes, which it binds too weakly or not at all. In rev-vdW-DF2, 7 differences between them of over 0.2 eV (0.61 on average) were 25% off, and 100% had the right sign. So rev-vdW-DF2 missed our pass mark (0.2 eV and 25%, with differences under 50% off and 85% right in sign). Trends between faces are barely tested. No measured case had a halogen, a precursor or a large ligand, or was on Mo or a compound."], "members": [{"member": "Co(0001)", "note": "CCCHCO* changes the cell's moment by -2.9 μB in rev-vdW-DF2, but by -0.8 in r²SCAN+rVV10, so their magnetic states may differ.", "rev-vdW-DF2": 0.34, "r²SCAN+rVV10": 0.4, "optB88-vdW": 0.36, "RPBE": 0.4}, {"member": "CoSi₂(111)", "rev-vdW-DF2": 0.78, "r²SCAN+rVV10": 0.76, "optB88-vdW": 0.78, "RPBE": 0.71}, {"member": "Ru(10-11)", "rev-vdW-DF2": 0.17, "r²SCAN+rVV10": 0.13, "optB88-vdW": 0.22, "RPBE": 0.13}], "agreement": {"margin": 0.05, "all methods but RPBE": {"on_each_member's_sign": {"agree": 3, "disagree": 0}, "on_each_pair's_order": {"agree": 3, "disagree": 0}}, "all methods": {"on_each_member's_sign": {"agree": 3, "disagree": 0}, "on_each_pair's_order": {"agree": 3, "disagree": 0}}, "r²SCAN+rVV10 against rev-vdW-DF2": {"on_each_member's_sign": {"agree": 3, "disagree": 0}, "on_each_pair's_order": {"agree": 3, "disagree": 0}, "mean_difference": 0.0, "mean_absolute_difference_as_percent_of_the_mean_size": 9.3, "mean_absolute_difference_in_changes_between_members_as_percent_of_their_mean_size": 16.4}, "optB88-vdW against rev-vdW-DF2": {"on_each_member's_sign": {"agree": 3, "disagree": 0}, "on_each_pair's_order": {"agree": 3, "disagree": 0}, "mean_difference": 0.0233, "mean_absolute_difference_as_percent_of_the_mean_size": 5.4, "mean_absolute_difference_in_changes_between_members_as_percent_of_their_mean_size": 8.2}, "RPBE against rev-vdW-DF2": {"on_each_member's_sign": {"agree": 3, "disagree": 0}, "on_each_pair's_order": {"agree": 3, "disagree": 0}, "mean_difference": -0.0167, "mean_absolute_difference_as_percent_of_the_mean_size": 13.2, "mean_absolute_difference_in_changes_between_members_as_percent_of_their_mean_size": 21.3}}}, {"quantity": "the barrier, as the rise from the reactants to the highest of them, the top and the products, in eV", "methods_and_checks": ["Plane-wave PAW DFT. rev-vdW-DF2 made the structures and vibrations, from starts that learned potentials proposed, and r²SCAN+rVV10, optB88-vdW and RPBE are single points on those structures. optB88-vdW is close kin to rev-vdW-DF2, so their agreement shows little, and RPBE has no dispersion, so it binds large fragments too weakly. A star marks what is adsorbed. Each fragment is alone in its cell on a clean face, where a film that grows is crowded and rough. Energies are electronic, with no zero-point energy unless they say so. Against 15 barriers of small molecules on Ru, Rh, Ir and NiAl, derived from measurements (three are those of functionals that match molecular beams, one of them RPBE), the mean absolute error was 0.41 eV (46% of the mean size) in rev-vdW-DF2, 0.50 (55%) in r²SCAN+rVV10, 0.35 (39%) in optB88-vdW and 0.16 (18%) in RPBE. On average rev-vdW-DF2 put the 7 from the gas 0.56 eV (77%) too low, the 5 splittings on the surface 0.29 eV (31%) too low and the 3 recombinations 0.28 eV (22%) too high. In rev-vdW-DF2, 29 differences between them of over 0.2 eV (0.87 on average) were 58% off, and 86% had the right sign. So rev-vdW-DF2 missed our pass mark (0.2 eV and 25%, with differences under 50% off and 85% right in sign). RPBE met it. Trends between faces are barely tested. No measured case had a halogen, a precursor or a large ligand, or was on Mo or a silicide."], "members": [{"member": "Co(0001)", "note": "CCCHCO* changes the cell's moment by -2.9 μB in rev-vdW-DF2, but by -0.8 in r²SCAN+rVV10, so their magnetic states may differ. The top changes the cell's moment by -3.6 μB in rev-vdW-DF2, but by -1.4 in r²SCAN+rVV10, so their magnetic states may differ.", "rev-vdW-DF2": 1.03, "r²SCAN+rVV10": 1.3, "optB88-vdW": 1.06, "RPBE": 1.12}, {"member": "CoSi₂(111)", "rev-vdW-DF2": 1.46, "r²SCAN+rVV10": 1.49, "optB88-vdW": 1.49, "RPBE": 1.41}, {"member": "Ru(10-11)", "rev-vdW-DF2": 0.96, "r²SCAN+rVV10": 1.02, "optB88-vdW": 0.99, "RPBE": 0.92}], "agreement": {"margin": 0.05, "all methods but RPBE": {"on_each_member's_sign": {"agree": 3, "disagree": 0}, "on_each_pair's_order": {"agree": 3, "disagree": 0}}, "all methods": {"on_each_member's_sign": {"agree": 3, "disagree": 0}, "on_each_pair's_order": {"agree": 3, "disagree": 0}}, "r²SCAN+rVV10 against rev-vdW-DF2": {"on_each_member's_sign": {"agree": 3, "disagree": 0}, "on_each_pair's_order": {"agree": 3, "disagree": 0}, "mean_difference": 0.12, "mean_absolute_difference_as_percent_of_the_mean_size": 10.4, "mean_absolute_difference_in_changes_between_members_as_percent_of_their_mean_size": 48.0}, "optB88-vdW against rev-vdW-DF2": {"on_each_member's_sign": {"agree": 3, "disagree": 0}, "on_each_pair's_order": {"agree": 3, "disagree": 0}, "mean_difference": 0.03, "mean_absolute_difference_as_percent_of_the_mean_size": 2.6, "mean_absolute_difference_in_changes_between_members_as_percent_of_their_mean_size": 0.0}, "RPBE against rev-vdW-DF2": {"on_each_member's_sign": {"agree": 3, "disagree": 0}, "on_each_pair's_order": {"agree": 3, "disagree": 0}, "mean_difference": 0.0, "mean_absolute_difference_as_percent_of_the_mean_size": 5.2, "mean_absolute_difference_in_changes_between_members_as_percent_of_their_mean_size": 28.0}}}]}